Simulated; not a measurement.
{"material": "monolayer WS₂ on Co(0001)", "family": "contacts to monolayer semiconductors", "design": {"channel": "WS2", "contact": "Co", "face": null}, "system": "monolayer WS₂ on Co(0001)", "channel": "WS₂", "contact": "Co", "contact_structure": "hcp", "contact_face": "(0001)", "method": "One unstrained sheet on a slab of the contact, relaxed in r²SCAN+rVV10 by our DFT code, with 0.1 eV of Gaussian smearing, from a structure that the learned potential PET-MAD had chosen and relaxed. The free sheet's HSE06 band edges, with spin–orbit shifts from r²SCAN in VASP, are placed by the electrostatic potential at the sheet's innermost atoms. The values are the cells' weighted mean.", "check_against_measurements": {"summary": "Against published spectra of 18 monolayers on clean conductors (such as those of Bruix et al.), hole barriers were 0.20 eV off (root mean square, and 0.64 at worst), and the change from one channel to another 0.13 eV off, while three monolayer transistors' electron barriers (Xing et al. and Liu et al.) were 0.16 to 0.63 eV under the calculated ones. The change from one contact to another is much less sure: in those spectra it was 0.23 eV off, no better than predicting no change (0.20), and in devices, mostly of thicker flakes that were calculated as one sheet, it was 0.34 eV off against 0.42, a gain that rests on one laboratory's series, with only 5 of 14 large calculated changes measured at half their size or more. One more measured contact gave no result, as its relaxation didn't settle. A later comparison, with one spectrum each of MoSSe, WSSe, PtTe₂, phosphorene, arsenene and PbI₂ (such as that of Sakano et al.), was worse: their hole barriers were 0.38 eV off (0.73 for phosphorene), and a change of channel 0.41 eV, against 0.73 for predicting none. Beyond those, only the dichalcogenides of Mo and W, PtSe₂, InSe and GaSe were compared. The other properties, the metallic compounds and most of the other contacts weren't.", "properties": {"electron barrier": {"bar": "missed, with an error of 0.23 eV in a change of contact in spectra, against 0.20 for predicting no change, though it met the bar in devices and, over all the spectra, for a change of channel", "least_change_taken_as_resolved": "0.45 eV"}, "hole barrier": {"bar": "missed, with an error of 0.23 eV in a change of contact in spectra, against 0.20 for predicting no change, though it met the bar in devices and, over all the spectra, for a change of channel", "least_change_taken_as_resolved": "0.45 eV"}}, "failed": {"a barrier's change between two contacts, against spectra": "an error in a change of 0.23 eV, against a bar of 0.40 and 0.20 for predicting no change, though it beat that against devices"}}, "limits": "This is an ideal, clean and static contact to an undoped sheet, unlike a metal that is evaporated straight onto one. The free sheet's edges are moved rigidly, which leaves out the contact's screening of the gap and the mixing of their states. Barriers read from transistors can be far lower. Only Fe, Co and Ni have spin, and no charge density wave is looked for. The sheet can shift one thin slab's work function by up to about 0.3 eV.", "caution": "Some of these results are doubtful; see the notes after them.", "definitions": "The electron barrier is the sheet's conduction edge less the Fermi level, and the hole barrier the Fermi level less its valence edge. The spacing is between the two facing planes of atoms. The work of separation parts the two without letting either relax.", "free_sheet": {"lattice_A": [3.17, 3.17], "ionisation_energy_eV": 5.89, "electron_affinity_eV": 3.823}, "values": {"electron_barrier_eV": 0.737, "hole_barrier_eV": 1.33, "work_function_of_slab_underside_eV": 5.186, "vacuum_level_change_on_adding_sheet_eV": -0.635, "rigid_work_of_separation_J_per_m2": 1.097, "spacing_between_outer_planes_A": 2.257}, "cells": [{"contact_thickness": "5 planes", "contact_strains": [-0.0174, -0.0174], "area_A2": 60.9, "weight": 0.5, "values": {"electron_barrier_eV": 0.743, "hole_barrier_eV": 1.324, "work_function_of_slab_underside_eV": 5.187, "vacuum_level_change_on_adding_sheet_eV": -0.63, "rigid_work_of_separation_J_per_m2": 1.112, "spacing_between_outer_planes_A": 2.253}, "largest_force_eV_per_A": 0.011, "structure_from_learned_potential": {"cell_A": [[-1.585, 8.235, 0.0], [-6.339, -5.49, 0.0], [0.0, 0.0, 27.042]], "symbols": ["W", "S", "S", "W", "S", "S", "W", "S", "S", "W", "S", "S", "W", "S", "S", "W", "S", "S", "W", "S", "S", "Co", "Co", "Co", "Co", "Co", "Co", "Co", "Co", "Co", "Co", "Co", "Co", "Co", "Co", "Co", "Co", "Co", "Co", "Co", "Co", "Co", "Co", "Co", "Co", "Co", "Co", "Co", "Co", "Co", "Co", "Co", "Co", "Co", "Co", "Co", "Co", "Co", "Co", "Co", "Co", "Co", "Co", "Co", "Co", "Co", "Co", "Co", "Co", "Co", "Co", "Co", "Co", "Co", "Co", "Co", "Co", "Co", "Co", "Co", "Co"], "positions_A": [[-12.692, -0.005, 18.465], [-12.696, 1.82, 20.042], [-12.694, 1.822, 16.928], [-14.28, 2.729, 18.466], [-14.289, 4.585, 19.986], [-14.271, 4.532, 16.828], [-11.118, 2.738, 18.469], [-11.124, 4.584, 19.997], [-11.15, 4.536, 16.843], [-12.704, 5.488, 18.424], [-12.675, 7.316, 19.994], [-12.704, 7.358, 16.837], [-7.942, 2.736, 18.396], [-7.955, 4.55, 19.984], [-7.92, 4.589, 16.822], [-9.53, 5.472, 18.422], [-9.534, 7.291, 19.994], [-9.482, 7.294, 16.835], [-11.102, 8.227, 18.421], [-11.09, 10.052, 19.986], [-11.144, 10.066, 16.83], [0.002, -0.001, 14.68], [-0.83, 4.154, 14.791], [-1.58, 1.822, 14.717], [-2.34, -0.5, 14.785], [-3.184, -2.796, 14.79], [-2.373, 5.95, 14.717], [-3.169, 3.658, 14.678], [-3.911, 1.385, 14.791], [-4.756, -0.916, 14.803], [-5.602, -3.213, 14.785], [-5.553, 3.205, 14.718], [-6.323, 0.967, 14.787], [-2.641, 7.32, 12.829], [-1.849, 3.202, 12.829], [-2.641, 0.915, 12.829], [-3.434, -1.372, 12.829], [-5.811, 4.575, 12.829], [-3.434, 5.032, 12.829], [-4.226, 2.745, 12.829], [-5.018, 0.458, 12.829], [-5.811, -1.83, 12.829], [-6.603, -4.117, 12.829], [-6.603, 2.287, 12.829], [-7.396, 0.0, 12.829], [0.0, 0.0, 10.869], [-0.792, 4.117, 10.869], [-1.585, 1.83, 10.869], [-2.377, -0.458, 10.869], [-3.17, -2.745, 10.869], [-2.377, 5.947, 10.869], [-3.17, 3.66, 10.869], [-3.962, 1.372, 10.869], [-4.754, -0.915, 10.869], [-5.547, -3.202, 10.869], [-5.547, 3.202, 10.869], [-6.339, 0.915, 10.869], [-2.641, 7.32, 8.907], [-1.849, 3.202, 8.907], [-2.641, 0.915, 8.907], [-3.434, -1.372, 8.907], [-5.811, 4.575, 8.907], [-3.434, 5.032, 8.907], [-4.226, 2.745, 8.907], [-5.018, 0.458, 8.907], [-5.811, -1.83, 8.907], [-6.603, -4.117, 8.907], [-6.603, 2.287, 8.907], [-7.396, 0.0, 8.907], [0.0, 0.0, 7.0], [-0.792, 4.117, 7.0], [-1.585, 1.83, 7.0], [-2.377, -0.458, 7.0], [-3.17, -2.745, 7.0], [-2.377, 5.947, 7.0], [-3.17, 3.66, 7.0], [-3.962, 1.372, 7.0], [-4.754, -0.915, 7.0], [-5.547, -3.202, 7.0], [-5.547, 3.202, 7.0], [-6.339, 0.915, 7.0]]}, "structure_after_dft": {"cell_A": [[-1.585, 8.235, 0.0], [-6.339, -5.49, 0.0], [0.0, 0.0, 27.042]], "symbols": ["W", "S", "S", "W", "S", "S", "W", "S", "S", "W", "S", "S", "W", "S", "S", "W", "S", "S", "W", "S", "S", "Co", "Co", "Co", "Co", "Co", "Co", "Co", "Co", "Co", "Co", "Co", "Co", "Co", "Co", "Co", "Co", "Co", "Co", "Co", "Co", "Co", "Co", "Co", "Co", "Co", "Co", "Co", "Co", "Co", "Co", "Co", "Co", "Co", "Co", "Co", "Co", "Co", "Co", "Co", "Co", "Co", "Co", "Co", "Co", "Co", "Co", "Co", "Co", "Co", "Co", "Co", "Co", "Co", "Co", "Co", "Co", "Co", "Co", "Co", "Co"], "positions_A": [[-12.679, 0.008, 18.702], [-12.686, 1.825, 20.278], [-12.685, 1.826, 17.126], [-14.263, 2.728, 18.702], [-14.275, 4.59, 20.217], [-14.267, 4.518, 17.068], [-11.115, 2.74, 18.702], [-11.117, 4.59, 20.225], [-11.15, 4.537, 17.069], [-12.694, 5.498, 18.65], [-12.661, 7.32, 20.225], [-12.69, 7.374, 17.068], [-7.931, 2.74, 18.633], [-7.947, 4.556, 20.217], [-7.888, 4.598, 17.068], [-9.523, 5.471, 18.649], [-9.525, 7.291, 20.225], [-9.463, 7.29, 17.068], [-11.085, 8.231, 18.65], [-11.081, 10.054, 20.217], [-11.147, 10.084, 17.068], [-0.0, -0.0, 14.734], [-0.829, 4.169, 14.869], [-1.6, 1.817, 14.776], [-2.328, -0.528, 14.866], [-3.198, -2.802, 14.868], [-2.36, 5.94, 14.776], [-3.17, 3.66, 14.746], [-3.9, 1.376, 14.87], [-4.756, -0.915, 14.874], [-5.633, -3.211, 14.865], [-5.55, 3.222, 14.776], [-6.304, 0.993, 14.866], [-2.641, 7.32, 12.849], [-1.849, 3.202, 12.849], [-2.641, 0.915, 12.849], [-3.434, -1.372, 12.849], [-5.811, 4.575, 12.849], [-3.434, 5.032, 12.849], [-4.226, 2.745, 12.849], [-5.018, 0.458, 12.849], [-5.811, -1.83, 12.849], [-6.603, -4.117, 12.849], [-6.603, 2.287, 12.849], [-7.396, 0.0, 12.849], [0.0, 0.0, 10.808], [-0.792, 4.117, 10.808], [-1.585, 1.83, 10.808], [-2.377, -0.458, 10.808], [-3.17, -2.745, 10.808], [-2.377, 5.947, 10.808], [-3.17, 3.66, 10.808], [-3.962, 1.372, 10.808], [-4.754, -0.915, 10.808], [-5.547, -3.202, 10.808], [-5.547, 3.202, 10.808], [-6.339, 0.915, 10.808], [-2.641, 7.32, 8.756], [-1.849, 3.202, 8.756], [-2.641, 0.915, 8.756], [-3.434, -1.372, 8.756], [-5.811, 4.575, 8.756], [-3.434, 5.032, 8.756], [-4.226, 2.745, 8.756], [-5.018, 0.458, 8.756], [-5.811, -1.83, 8.756], [-6.603, -4.117, 8.756], [-6.603, 2.287, 8.756], [-7.396, 0.0, 8.756], [0.0, 0.0, 6.793], [-0.792, 4.117, 6.793], [-1.585, 1.83, 6.793], [-2.377, -0.458, 6.793], [-3.17, -2.745, 6.793], [-2.377, 5.947, 6.793], [-3.17, 3.66, 6.793], [-3.962, 1.372, 6.793], [-4.754, -0.915, 6.793], [-5.547, -3.202, 6.793], [-5.547, 3.202, 6.793], [-6.339, 0.915, 6.793]]}}, {"contact_thickness": "6 planes", "contact_strains": [-0.0174, -0.0174], "area_A2": 60.9, "weight": 0.5, "values": {"electron_barrier_eV": 0.731, "hole_barrier_eV": 1.336, "work_function_of_slab_underside_eV": 5.185, "vacuum_level_change_on_adding_sheet_eV": -0.639, "rigid_work_of_separation_J_per_m2": 1.083, "spacing_between_outer_planes_A": 2.262}, "largest_force_eV_per_A": 0.022, "structure_from_learned_potential": {"cell_A": [[-1.585, 8.235, 0.0], [-6.339, -5.49, 0.0], [0.0, 0.0, 28.997]], "symbols": ["W", "S", "S", "W", "S", "S", "W", "S", "S", "W", "S", "S", "W", "S", "S", "W", "S", "S", "W", "S", "S", "Co", "Co", "Co", "Co", "Co", "Co", "Co", "Co", "Co", "Co", "Co", "Co", "Co", "Co", "Co", "Co", "Co", "Co", "Co", "Co", "Co", "Co", "Co", "Co", "Co", "Co", "Co", "Co", "Co", "Co", "Co", "Co", "Co", "Co", "Co", "Co", "Co", "Co", "Co", "Co", "Co", "Co", "Co", "Co", "Co", "Co", "Co", "Co", "Co", "Co", "Co", "Co", "Co", "Co", "Co", "Co", "Co", "Co", "Co", "Co", "Co", "Co", "Co", "Co", "Co", "Co", "Co", "Co", "Co", "Co", "Co", "Co"], "positions_A": [[-7.947, -2.763, 20.376], [-7.952, -0.944, 21.949], [-7.899, -0.94, 18.79], [-9.519, -0.007, 20.376], [-9.506, 1.818, 21.941], [-9.562, 1.832, 18.785], [-6.358, -0.016, 20.421], [-6.367, 1.84, 21.941], [-6.349, 1.788, 18.783], [-7.944, 2.736, 20.351], [-7.957, 4.55, 21.939], [-7.922, 4.589, 18.776], [-3.197, -0.007, 20.424], [-3.202, 1.839, 21.952], [-3.228, 1.792, 18.798], [-4.782, 2.744, 20.379], [-4.754, 4.571, 21.949], [-4.782, 4.613, 18.792], [-6.355, 5.486, 20.419], [-6.359, 7.31, 21.997], [-6.357, 7.312, 18.882], [0.002, -0.001, 16.635], [-0.83, 4.154, 16.746], [-1.579, 1.822, 16.673], [-2.34, -0.499, 16.74], [-3.184, -2.796, 16.745], [-2.372, 5.951, 16.672], [-3.169, 3.658, 16.634], [-3.911, 1.386, 16.745], [-4.756, -0.916, 16.758], [-5.601, -3.213, 16.74], [-5.553, 3.205, 16.673], [-6.323, 0.967, 16.742], [-2.641, 7.32, 14.784], [-1.849, 3.202, 14.784], [-2.641, 0.915, 14.784], [-3.434, -1.372, 14.784], [-5.811, 4.575, 14.784], [-3.434, 5.032, 14.784], [-4.226, 2.745, 14.784], [-5.018, 0.458, 14.784], [-5.811, -1.83, 14.784], [-6.603, -4.117, 14.784], [-6.603, 2.287, 14.784], [-7.396, 0.0, 14.784], [0.0, 0.0, 12.824], [-0.792, 4.117, 12.824], [-1.585, 1.83, 12.824], [-2.377, -0.458, 12.824], [-3.17, -2.745, 12.824], [-2.377, 5.947, 12.824], [-3.17, 3.66, 12.824], [-3.962, 1.372, 12.824], [-4.754, -0.915, 12.824], [-5.547, -3.202, 12.824], [-5.547, 3.202, 12.824], [-6.339, 0.915, 12.824], [-2.641, 7.32, 10.87], [-1.849, 3.202, 10.87], [-2.641, 0.915, 10.87], [-3.434, -1.372, 10.87], [-5.811, 4.575, 10.87], [-3.434, 5.032, 10.87], [-4.226, 2.745, 10.87], [-5.018, 0.458, 10.87], [-5.811, -1.83, 10.87], [-6.603, -4.117, 10.87], [-6.603, 2.287, 10.87], [-7.396, 0.0, 10.87], [0.0, 0.0, 8.907], [-0.792, 4.117, 8.907], [-1.585, 1.83, 8.907], [-2.377, -0.458, 8.907], [-3.17, -2.745, 8.907], [-2.377, 5.947, 8.907], [-3.17, 3.66, 8.907], [-3.962, 1.372, 8.907], [-4.754, -0.915, 8.907], [-5.547, -3.202, 8.907], [-5.547, 3.202, 8.907], [-6.339, 0.915, 8.907], [-2.641, 7.32, 7.0], [-1.849, 3.202, 7.0], [-2.641, 0.915, 7.0], [-3.434, -1.372, 7.0], [-5.811, 4.575, 7.0], [-3.434, 5.032, 7.0], [-4.226, 2.745, 7.0], [-5.018, 0.458, 7.0], [-5.811, -1.83, 7.0], [-6.603, -4.117, 7.0], [-6.603, 2.287, 7.0], [-7.396, 0.0, 7.0]]}, "structure_after_dft": {"cell_A": [[-1.585, 8.235, 0.0], [-6.339, -5.49, 0.0], [0.0, 0.0, 28.997]], "symbols": ["W", "S", "S", "W", "S", "S", "W", "S", "S", "W", "S", "S", "W", "S", "S", "W", "S", "S", "W", "S", "S", "Co", "Co", "Co", "Co", "Co", "Co", "Co", "Co", "Co", "Co", "Co", "Co", "Co", "Co", "Co", "Co", "Co", "Co", "Co", "Co", "Co", "Co", "Co", "Co", "Co", "Co", "Co", "Co", "Co", "Co", "Co", "Co", "Co", "Co", "Co", "Co", "Co", "Co", "Co", "Co", "Co", "Co", "Co", "Co", "Co", "Co", "Co", "Co", "Co", "Co", "Co", "Co", "Co", "Co", "Co", "Co", "Co", "Co", "Co", "Co", "Co", "Co", "Co", "Co", "Co", "Co", "Co", "Co", "Co", "Co", "Co", "Co"], "positions_A": [[-7.938, -2.763, 20.648], [-7.94, -0.943, 22.224], [-7.878, -0.945, 19.066], [-9.5, -0.003, 20.648], [-9.496, 1.82, 22.216], [-9.562, 1.85, 19.068], [-6.339, -0.017, 20.7], [-6.351, 1.846, 22.216], [-6.344, 1.773, 19.068], [-7.931, 2.741, 20.632], [-7.946, 4.557, 22.215], [-7.888, 4.599, 19.067], [-3.191, -0.004, 20.7], [-3.193, 1.846, 22.224], [-3.226, 1.794, 19.067], [-4.77, 2.754, 20.648], [-4.736, 4.576, 22.224], [-4.765, 4.63, 19.066], [-6.339, 5.498, 20.7], [-6.346, 7.315, 22.276], [-6.346, 7.316, 19.125], [0.0, -0.0, 16.74], [-0.825, 4.162, 16.851], [-1.596, 1.817, 16.767], [-2.331, -0.518, 16.853], [-3.193, -2.795, 16.85], [-2.361, 5.943, 16.767], [-3.17, 3.66, 16.744], [-3.907, 1.378, 16.852], [-4.755, -0.915, 16.866], [-5.622, -3.213, 16.852], [-5.552, 3.219, 16.768], [-6.311, 0.985, 16.853], [-2.641, 7.32, 14.858], [-1.849, 3.202, 14.858], [-2.641, 0.915, 14.858], [-3.434, -1.372, 14.858], [-5.811, 4.575, 14.858], [-3.434, 5.032, 14.858], [-4.226, 2.745, 14.858], [-5.018, 0.458, 14.858], [-5.811, -1.83, 14.858], [-6.603, -4.117, 14.858], [-6.603, 2.287, 14.858], [-7.396, 0.0, 14.858], [0.0, 0.0, 12.77], [-0.792, 4.117, 12.77], [-1.585, 1.83, 12.77], [-2.377, -0.458, 12.77], [-3.17, -2.745, 12.77], [-2.377, 5.947, 12.77], [-3.17, 3.66, 12.77], [-3.962, 1.372, 12.77], [-4.754, -0.915, 12.77], [-5.547, -3.202, 12.77], [-5.547, 3.202, 12.77], [-6.339, 0.915, 12.77], [-2.641, 7.32, 10.788], [-1.849, 3.202, 10.788], [-2.641, 0.915, 10.788], [-3.434, -1.372, 10.788], [-5.811, 4.575, 10.788], [-3.434, 5.032, 10.788], [-4.226, 2.745, 10.788], [-5.018, 0.458, 10.788], [-5.811, -1.83, 10.788], [-6.603, -4.117, 10.788], [-6.603, 2.287, 10.788], [-7.396, 0.0, 10.788], [0.0, 0.0, 8.702], [-0.792, 4.117, 8.702], [-1.585, 1.83, 8.702], [-2.377, -0.458, 8.702], [-3.17, -2.745, 8.702], [-2.377, 5.947, 8.702], [-3.17, 3.66, 8.702], [-3.962, 1.372, 8.702], [-4.754, -0.915, 8.702], [-5.547, -3.202, 8.702], [-5.547, 3.202, 8.702], [-6.339, 0.915, 8.702], [-2.641, 7.32, 6.754], [-1.849, 3.202, 6.754], [-2.641, 0.915, 6.754], [-3.434, -1.372, 6.754], [-5.811, 4.575, 6.754], [-3.434, 5.032, 6.754], [-4.226, 2.745, 6.754], [-5.018, 0.458, 6.754], [-5.811, -1.83, 6.754], [-6.603, -4.117, 6.754], [-6.603, 2.287, 6.754], [-7.396, 0.0, 6.754]]}}], "notes_on_the_results": {"notes": ["the sheet is chemically bound, by over 1 J/m², so mixed states may lie in its gap, and the barriers only say where the free sheet's edges would lie"]}, "run_times": ["starting structure from the learned potential PET-MAD, 2 runs (81 to 93 atoms): 46 to 65 s each on 16 vCPUs (Intel Xeon).", "r²SCAN+rVV10 relaxation in our DFT code, 2 runs (81 to 93 atoms): 847 to 2,443 s each on 60 vCPUs (AMD EPYC).", "r²SCAN+rVV10 single point in our DFT code, 2 runs (81 to 93 atoms): 2,204 to 3,628 s each on 60 vCPUs (AMD EPYC, Intel Xeon).", "r²SCAN+rVV10 single points on the whole and its two parts in our DFT code, 2 runs (81 to 93 atoms): 777 to 1,106 s each on 60 vCPUs (AMD EPYC)."]}